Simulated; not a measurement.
{"formula": "Ca3Ga5Al6", "space_group": "Pmmn", "property": "plasma frequency and Fermi velocity", "method": {"name": "r²SCAN", "program": "The DFT code and BoltzTraP2 26.3.1", "known_error": "In our tests on 28 metals, its plasma frequencies missed the measured ones by 13% in the median and were mostly too high, most of all in the magnets Fe and FeSn, at 1.7 and 2.6 times the measured."}, "notes": ["BoltzTraP2 interpolated the bands from 3128 irreducible k-points. The sums over the Fermi surface are at 300 K, without spin–orbit coupling. The plasma frequency is Drude's, unscreened. All electrons are taken to have one mean free path λ, which isn't calculated. Correlations that make electrons heavier are left out."], "caution": "The crystal's structure or ground state is in some doubt; see the notes after the results.", "values": {"plasma_frequency_eV": 3.82, "rms_fermi_velocity_1e5_m_per_s": 6.5, "resistivity_times_mean_free_path_1e-16_ohm_m2": 23.9, "lowest_plasma_frequency_eV": 1.81, "highest_plasma_frequency_eV": 4.51, "resistivity_times_mean_free_path_along_best_axis_1e-16_ohm_m2": 17.0, "resistivity_times_mean_free_path_along_worst_axis_1e-16_ohm_m2": 75.1}, "structure": {"origin_choice": 2, "cell": {"a": 4.126, "b": 12.468, "c": 11.112}, "sites": [["Ca", "2a", 0.25, 0.25, 0.2448], ["Ca", "4e", 0.25, 0.5928, 0.2479], ["Ga", "2a", 0.25, 0.25, 0.6419], ["Ga", "4e", 0.25, 0.1135, 0.982], ["Ga", "4e", 0.25, 0.5786, 0.6477], ["Al", "2b", 0.25, 0.75, 0.0096], ["Al", "2b", 0.25, 0.75, 0.5086], ["Al", "4e", 0.25, 0.0843, 0.4964], ["Al", "4e", 0.25, 0.5733, 0.8756]], "relaxed_in": "r²SCAN", "starting_structure": "a calculated one from the Alexandria database"}, "ground_state": {"method": "r²SCAN", "program": "dft", "energy_above_hull_meV_per_atom": 56, "magnetic_order": "none"}, "notes_on_the_results": {"notes": ["The plasma frequency is 4.51 eV along a, 4.49 along b and 1.81 along c, with a root mean square of 3.82. On their own k-mesh, these sums have 0.27 states per eV and atom at the Fermi level.", "The resistivity times λ is 17.0 × 10⁻¹⁶ Ω m² along a, 18.7 along b and 75.1 along c, with a harmonic mean of 23.9.", "The remaining notes are on the crystal's structure and ground state.", "The crystal's relaxation moved far from the starting structure."]}, "run_times": {"this_property": ["r²SCAN single point with band energies, 13 runs (28 atoms, 84 k-points): from 48 s (bands at 36 k-points) to 5.4 min (bands at 1,043 k-points) on 16 vCPUs, summing to 29 min.", "BoltzTraP2, band interpolation and Boltzmann transport, 6 runs (28 atoms, 13 bands): from 3 s (36 irreducible k-points) to 56 s (3,128 irreducible k-points) on 4 vCPUs (AMD EPYC), summing to 84 s.", "Together these used 7.9 vCPU-hours."]}}